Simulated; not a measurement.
{"formula": "Tl4BiF7", "space_group": "C2/m", "property": "spin–orbit splittings at the band edges", "method": {"name": "r²SCAN with spin–orbit coupling", "program": "dft", "known_error": "In our tests on 11 semiconductors with no atom heavier than tellurium, r²SCAN's split-off energies were typically 5% under the measured ones (in Carrier and Wei, arXiv:cond-mat/0403409), while its gaps are usually too narrow, and its spin splittings have had only one test against measurement (Sakano et al., arXiv:1205.3005)."}, "notes": ["The bands, and so the gap, were made self-consistent with spin–orbit coupling, with no atom moved.", "The crystal has an inversion, which with time reversal keeps every level twofold, so no band's spins are split.", "Coordinates of k are in the reciprocal axes of the conventional cell.", "The remaining notes are on the crystal's structure and ground state.", "Without spin–orbit coupling, the gap in r²SCAN+rVV10 of a compound of Pb, Bi or Po can be far wider than the real one, as it is in PbTe and Bi₂Te₃.", "With spin–orbit coupling a gap in r²SCAN+rVV10 is usually too narrow, so it needn't be nearer the real one than the gap without."], "values": {"r²SCAN_gap_without_the_coupling_eV": 3.26, "r²SCAN_gap_with_the_coupling_eV": 3.05, "valence_top_at": "zone-boundary point k = (0.5, 0.5, 0)", "conduction_bottom_at": "zone-boundary point k = (0.5, 0.5, −0.5)", "valence_spin_splitting_meV": 0, "valence_spin_splitting_coefficient_α_eV_Å": 0, "conduction_spin_splitting_meV": 0, "conduction_spin_splitting_coefficient_α_eV_Å": 0}, "structure": {"cell": {"a": 18.526, "b": 4.509, "c": 6.265, "beta": 110.86}, "sites": [["Tl", "4i", 0.2848, 0, 0.782], ["Tl", "4i", 0.4067, 0, 0.4382], ["Bi", "2a", 0, 0, 0], ["F", "2b", 0, 0.5, 0], ["F", "4i", 0.0787, 0, 0.7969], ["F", "4i", 0.1093, 0, 0.3148], ["F", "4i", 0.276, 0, 0.165]], "relaxed_in": "r²SCAN+rVV10", "starting_structure": "a calculated one from the Alexandria database"}, "ground_state": {"method": "r²SCAN+rVV10", "program": "dft", "energy_above_hull_meV_per_atom": 84, "magnetic_order": "none"}, "notes_on_the_results": {"notes": ["Without the coupling, neither edge is a threefold level that lies clear of the other bands, so no split-off energy is given."]}, "run_times": {"this_property": ["r²SCAN single point, 2 runs (12 atoms): 10 s (48 k-points) and 23 s (196 k-points) on 4 vCPUs (Intel Xeon).", "r²SCAN single point with band energies (12 atoms, 48 k-points, bands at 105 k-points): 9 s on 16 vCPUs (Intel Xeon).", "r²SCAN single point with band energies, 2 runs (12 atoms, 48 k-points): 13 s (bands at 15 k-points) and 19 s (bands at 40 k-points) on 4 vCPUs (Intel Xeon).", "r²SCAN+SOC single point with band energies (12 atoms, 48 k-points, with a search for the band edges over many further k-points): 11 s on 16 vCPUs (Intel Xeon).", "Together these used 9.7 vCPU-minutes."]}}